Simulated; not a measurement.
{"step": "SiF2CH3* → CH3* + SiF2*", "face": "tetragonal WSi₂(112)", "about": "Part of a network of reactions for the thermal atomic layer deposition of WSi2 on itself. The slab was cut from the crystal at rev-vdW-DF2's lattice (a = 3.226, c = 7.858 Å), and is 8.4 Å thick, with its lowest 57% of atoms held and Si outermost. In rev-vdW-DF2 it had the lowest surface energy of 19 endings of 9 low-index faces that aren't polar, each in its smallest cell, at chemical potentials midway between those of the film's equilibria with its two neighbouring solids. In rev-vdW-DF2's tests of this slab with Cl, CO and an adatom, a finer k-mesh than the energies' moved an energy of adsorption by up to 0.005 eV (0.3%), a wider cell (where the site was the same) by 0.04 eV (2.4%), and more held layers by 0.09 eV (5.5%), where the percentages are of those energies' mean size. Its outer atoms shift off their symmetric places, in patterns that lie within 0.02 eV a cell of one another. The film is taken to be this form of the crystal, though it may grow in another, or be amorphous.", "method": "Plane-wave PAW DFT in our DFT code. rev-vdW-DF2 made the structures and vibrations, from starts that learned potentials proposed, and r²SCAN+rVV10, optB88-vdW and RPBE are single points on those structures. optB88-vdW is close kin to rev-vdW-DF2, so their agreement shows little, and RPBE has no dispersion, so it binds large fragments too weakly. A star marks what is adsorbed. Each fragment is alone in its cell on a clean face, where a film that grows is crowded and rough. Energies are electronic, with no zero-point energy unless they say so. The slab is W24Si60, with its lowest 48 atoms held, in a cell of 1.24 nm² by 25 Å, with a dipole correction. Its k-mesh is 2×2 shifted for structures and 3×3 for energies, which are extrapolated from a Gaussian smearing of 0.2 eV. Each energy had a search for lower electronic states. rev-vdW-DF2's also tested for a magnet, and the other methods have spin only where it found one. Wavenumbers are with the slab held still, so by the reduced mass the stretch of a bond to one of its atoms is too low, by up to about half where that atom is much the lighter. Reactants and products are each at their lowest found, and apart, from runs that aren't among those timed here. Atoms count as bonded within 1.22 times the sum of their covalent radii plus 0.1 Å, and hollows of different stacking aren't told apart.", "search": "The learned potential PET-MAD began 18 scans and 40 guesses with the bonds half made, and refined the lowest, which it also tried at 24 other places. Another learned potential climbed from 32 copies of the lowest tops. DFT tried 1 of the lowest paths, and a lower one may exist. Moves between sites and conformers are taken to be faster than the step. One calculator jumped between all these structures, which is the likely cause of any warning on its trajectory's energy.", "known_errors": ["Against 15 barriers of small molecules on Ru, Rh, Ir and NiAl, derived from measurements (three are those of functionals that match molecular beams, one of them RPBE), the mean absolute error was 0.41 eV (46% of the mean size) in rev-vdW-DF2, 0.50 (55%) in r²SCAN+rVV10, 0.35 (39%) in optB88-vdW and 0.16 (18%) in RPBE. On average rev-vdW-DF2 put the 7 from the gas 0.56 eV (77%) too low, the 5 splittings on the surface 0.29 eV (31%) too low and the 3 recombinations 0.28 eV (22%) too high. In rev-vdW-DF2, 29 differences between them of over 0.2 eV (0.87 on average) were 58% off, and 86% had the right sign. So rev-vdW-DF2 missed our pass mark (0.2 eV and 25%, with differences under 50% off and 85% right in sign). RPBE met it. Trends between faces are barely tested. No measured case had a halogen, a precursor or a large ligand, or was on Mo or a silicide.", "A random 162 steps were searched again on PET-MAD alone, about three times as hard and from another seed. In rev-vdW-DF2 its top was over 0.1 eV lower (about 14% of a typical barrier) in 24, and that much higher in 11. Only 10 of the lower ones were converged saddles that lead to the products, and those were at most 0.5 eV lower.", "As a test of the program alone, VASP made r²SCAN+rVV10 single points on the same structures for 1099 steps of smaller fragments without spin. Its barriers differed from our DFT code's by a mean 0.004 eV (0.6% of their mean size), and by at most 0.03."], "outcome": "On the lowest proposed path DFT couldn't converge this step's saddle, so the barrier is only an estimate, which may be too high or too low. The top is no stationary point: DFT relaxed it with its reacting coordinates held where PET-MAD's path was highest, and with springs on any other bond within the adsorbate that was about to part. ", "reaction_energy_eV": {"rev-vdW-DF2": -0.16, "r²SCAN+rVV10": -0.27, "optB88-vdW": -0.09, "RPBE": 0.05, "range": "0.32 eV, 225% of their mean size (0.18 eV without RPBE)", "signs": "differ, but only by RPBE's"}, "in_rev-vdW-DF2": {"apart": {"SiF2CH3*": "Si to 1 Si", "CH3*": "C to 1 Si", "SiF2*": "Si to 1 Si and 1 W"}, "at_the_top": {"bonds_to_the_slab_Å": {"C1–Si(s)": [2.2], "Si5–W(s)": [2.49], "Si5–Si(s)": [2.6, 2.92]}, "own_bonds_Å": {"C1–H2": 1.1, "C1–H3": 1.11, "C1–H4": 1.1, "C1–Si5": 2.08, "Si5–F6": 1.62, "Si5–F7": 1.62}, "bader_charge_e": -0.36, "bader_charges_e": {"C1": -0.81, "H2": 0.06, "H3": 0.09, "H4": 0.06, "Si5": 1.97, "F6": -0.86, "F7": -0.87}, "work_function_eV": {"clean": 4.63, "with_it": 4.56}, "d_band_centre_of_the_bonded_atoms_when_clean_eV": -0.31, "largest_move_of_a_slab_atom_Å": 0.25, "wavenumbers_cm-1": "105i 55 82 141 167 183 192 280 305 388 430 652 719 780 825 1237 1364 1387 2883 2959 3033", "structure_Å": "C1 0.00 0.00 2.16; H2 -0.27 1.06 2.23; H3 -0.37 -0.47 3.10; H4 1.09 -0.12 2.26; Si5 -1.43 -1.29 1.38; F6 -2.63 -0.70 2.29; F7 -0.93 -2.58 2.24; Si(s) 0.37 -0.02 -0.01; W(s) -1.63 -1.41 -1.10; Si(s) -3.20 -3.15 0.00"}}, "run_times": ["a search for a fragment's poses with the learned potential PET-MAD (91 atoms): 740 s on 16 vCPUs (AMD EPYC).", "a search for a step's saddles with the learned potential PET-MAD (91 atoms): 2,070 s on 16 vCPUs (AMD EPYC).", "rev-vdW-DF2 search for a saddle and its ends in our DFT code, with the learned potential PET-MAD choosing the steps, 2 runs (91 atoms): 806 to 834 s each on 16 vCPUs (AMD EPYC).", "rev-vdW-DF2 relaxation of a slab in our DFT code (84 atoms): 26 s on 16 vCPUs (AMD EPYC).", "rev-vdW-DF2 single point on a slab in our DFT code, with a search for lower electronic states, 3 runs (84 to 91 atoms): 16 to 403 s each on 16 vCPUs (AMD EPYC).", "r²SCAN+rVV10 single point on a slab in our DFT code, with a search for lower electronic states, 2 runs (84 to 91 atoms): 82 to 144 s each on 16 vCPUs (AMD EPYC).", "optB88-vdW single point on a slab in our DFT code, with a search for lower electronic states, 2 runs (84 to 91 atoms): 29 to 62 s each on 16 vCPUs (AMD EPYC).", "RPBE single point on a slab in our DFT code, with a search for lower electronic states, 2 runs (84 to 91 atoms): 19 to 47 s each on 16 vCPUs (AMD EPYC).", "searches for saddles and their ends with a learned potential, and not DFT (91 atoms): 9 s on one shared H100.", "rev-vdW-DF2 force constants of an adsorbate by finite differences in our DFT code, 2 runs (91 atoms): 326 to 530 s each on 16 vCPUs (AMD EPYC)."]}